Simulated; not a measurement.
{"formula": "BaSnO3", "space_group": "Pm-3m", "property": "band gap under pressure", "method": {"name": "r²SCAN, from cells of slightly less and more volume with the shape and atoms relaxed, at 0 K", "program": "dft", "known_error": "In our tests of r²SCAN on nine mostly stiff crystals without moments, the gap's dE/d ln V was on average 1.0 eV from the measured one and its dE/dP 7 meV per GPa, though a soft crystal's error per GPa can be many times that."}, "notes": ["The slopes leave out spin–orbit coupling, which can change them.", "The remaining notes are on the crystal's structure and ground state.", "The gap of an oxide of Zn, Cd, In or tetravalent Sn in r²SCAN is often half the real one."], "values": {"gap_slope_with_pressure_meV_per_GPa": 82.1, "gap_slope_with_log_volume_eV": -13.0, "least_direct_gap_slope_with_log_volume_eV": -12.7, "hydrostatic_bulk_modulus_GPa": 159}, "measured": ["The measured bulk modulus is 176 GPa, at room temperature, by x-ray diffraction under pressure, on a powder (Phelan et al., Journal of Solid State Chemistry, 2018).", "A bulk modulus that is fitted to volumes under pressure depends on how fast the fit lets it rise with pressure, and can be off by several per cent. At room temperature it also tends to lie below its value at 0 K.", "Measured: bulk modulus 146 GPa (cubic, ceramic)."], "structure": {"cell": {"a": 4.131}, "sites": [["Ba", "1a", 0, 0, 0], ["Sn", "1b", 0.5, 0.5, 0.5], ["O", "3c", 0, 0.5, 0.5]], "relaxed_in": "r²SCAN", "starting_structure": "a calculated one from the Open Quantum Materials Database"}, "ground_state": {"method": "r²SCAN", "program": "dft", "energy_above_hull_meV_per_atom": 0, "band_gap_eV": 1.56, "band_gap_with_spin_orbit_eV": 1.57, "magnetic_order": "none"}, "notes_on_the_results": {"notes": ["With 2% less and more volume (steps of 0.02 in ln V), and the shape and atoms relaxed, the pressure changes by +3.32 and −3.02 GPa, which is a bulk modulus of 159 GPa.", "The r²SCAN gap changes by +264 meV when squeezed and by −257 meV when stretched, so dE/d ln V is −13.02 eV and dE/dP is 82.1 meV per GPa.", "The least direct gap changes by +257 meV when squeezed and by −251 meV when stretched, so its dE/d ln V is −12.69 eV and its dE/dP is 80.0 meV per GPa.", "The remaining notes are on the crystal's structure and ground state.", "The crystal's relaxation began in space group I4/mcm with 10 atoms in the primitive cell, and ended within 0.03 Å of the higher symmetry of space group Pm-3m."]}, "run_times": {"this_property": ["r²SCAN relaxation in a fixed cell, 3 runs (5 atoms, 9×9×9 k-mesh, 1 step): 8 to 9 s each on 4 vCPUs (AMD EPYC), summing to 25 s.", "r²SCAN single point with band energies, 3 runs (5 atoms, 128 k-points, bands at 20 k-points): 6 to 8 s each on 4 vCPUs (AMD EPYC), summing to 21 s.", "Together these used 3.1 vCPU-minutes."]}}